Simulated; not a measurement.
{"formula": "Ca5PtAg2", "space_group": "Pbam", "property": "electric field gradients and quadrupole couplings", "method": {"name": "r²SCAN", "program": "dft", "known_error": "These runs use's own PAW data, which differ from the ground state's."}, "notes": ["The gradients are for atoms at rest. Vzz is the tensor's principal value of largest size. A coupling is the size of eQVzz/h, for the isotope's tabulated quadrupole moment Q (Stone, IAEA, INDC(NDS)-0833, 2021). A site's number counts its element's sites in the structure's order.", "Spin–orbit coupling is left out, which can move the gradients at and beside Pt. In our tests it moved some heavy elements' by next to nothing, and Bi's in Bi₂Se₃ by over half.", "We haven't compared a gradient at Pt with measurement, so the known error doesn't cover it."], "caution": "Some of these results are doubtful; see the notes after them.", "values": {"sites": {"Ca1": {"Vzz_1e21_V_per_m2": 2.38, "asymmetry": 0.05, "isotope": "43Ca", "quadrupole_coupling_size_MHz": 2.34, "highest_NQR_line_MHz": 0.502}, "Ca2": {"Vzz_1e21_V_per_m2": 0.59, "asymmetry": 0.99, "isotope": "43Ca", "quadrupole_coupling_size_MHz": 0.586, "highest_NQR_line_MHz": 0.112}, "Ca3": {"Vzz_1e21_V_per_m2": 1.64, "asymmetry": 0.72, "isotope": "43Ca", "quadrupole_coupling_size_MHz": 1.62, "highest_NQR_line_MHz": 0.328}, "Pt": {"Vzz_1e21_V_per_m2": -19.5, "asymmetry": 0.14, "Vzz_axis": "at 77° to its shortest bond (to Ca)"}, "Ag": {"Vzz_1e21_V_per_m2": -1.61, "asymmetry": 0.63}}}, "structure": {"cell": {"a": 7.977, "b": 12.698, "c": 4.532}, "sites": [["Ca", "2a", 0, 0, 0], ["Ca", "4g", 0.1555, 0.3004, 0], ["Ca", "4h", 0.1758, 0.5832, 0.5], ["Pt", "2c", 0, 0.5, 0], ["Ag", "4h", 0.0543, 0.8313, 0.5]], "relaxed_in": "r²SCAN", "starting_structure": "a calculated one from the Alexandria database"}, "ground_state": {"method": "r²SCAN", "program": "dft", "energy_above_hull_meV_per_atom": 37, "magnetic_order": "none"}, "notes_on_the_results": {"notes": ["Among the atoms of Pt, Vzz lies along 2 different directions.", "By Löwdin's projections in the DFT code, Pt's d orbitals hold 9.22 electrons, and dxy + dx²−y² − (dxz + dyz)/2 − dz² is −0.01, with z along the axis of Vzz. These counts move charge from anions to cations, so they compare only between sites with like neighbours, and to about 0.03 electron. A positive imbalance makes Vzz more positive, but uneven p orbitals, which aren't counted, often outweigh it.", "The gradient at Pt is what is left of large parts that cancel.", "At Ca1, Ca2, Ca3 and Ag, a coarser mesh of k-points may change the gradient by up to a quarter, or by 0.04 × 10²¹ V/m² where it is small.", "Where the asymmetry is near 1, Vzz's sign and axis say little."]}, "run_times": {"this_property": ["r²SCAN single point with electric field gradients (16 atoms, 432 k-points): 4.4 min on 4 vCPUs (Intel Xeon).", "r²SCAN single point with electric field gradients on a coarser k-mesh as a check (16 atoms, 192 k-points): 1.9 min on 4 vCPUs (Intel Xeon).", "r²SCAN single point (16 atoms, 192 k-points): 17 s on 16 vCPUs (AMD EPYC).", "Together these used 30 vCPU-minutes."]}}